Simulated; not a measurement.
{"material": "amorphous Ge₂As₃Se₅", "defect": "holes trapped by the film itself, singly and as a closed-shell pair", "method": "These results are calculated by density functional theory, in the hybrid HSE06 unless a key names another functional. The film is modelled by 6 periodic cells, with no surface, which were chosen from 10 for a low energy and a wide gap. First a learned NEP potential quenched them from the melt at about 0.5 K/ps under 0.3 GPa, and the learned PET-MAD-S 1.6 annealed those. r²SCAN then aged each by keeping whichever of over 100 local disturbances lowered it, and r²SCAN+rVV10 relaxed it to zero stress. Plain r²SCAN then relaxed its atoms once more. Each site is one cell, with the deepest trap that was found in it at each charge. A pair can lie elsewhere than a single carrier, or switch several bonds, so U needn't be one trap's. A plane-wave PAW code relaxed each charge at fixed volume and spin, first in r²SCAN (500 eV) from distorted starts and from the neighbouring charges' structures, and then in HSE06 (450 eV) from the best of those, at Γ. Spin–orbit coupling and zero-point motion are left out. Charged cells have Kumagai and Oba's correction, and vertical levels that of Gake et al., both in our own code, with the film's dielectric constants from perturbation theory in r²SCAN, at Γ in one to three of its cells.", "known_error": "The cell's size and the search weren't tested for this film. In oxides and nitrides each moved a site's level in HSE06 by about 0.2 eV, which is as large as many of these depths. A pair of carriers is seldom located here, and counts as trapped even where it isn't located.", "check_against_measurements": "Only one quantity was checked in a chalcogenide glass. In As₂Se₃, HSE06's U of a trapped electron or hole averaged −0.39 eV, with a standard deviation of 0.31 over 12 values, against −0.72 for native defects from photoconductivity. That has the right sign, but misses our bar of 0.3 eV, and the measured defects needn't be these.", "definitions": "A level is the Fermi level at which two relaxed charges are equal in energy, whatever barrier lies between them. A vertical level keeps the atoms of its first charge, and has no attraction between electron and hole. Each method's edges are its own highest filled and lowest empty levels of the same cell with nothing added. They can be tail states, and they and the film's own traps can lie on the miscoordinated atoms that a fast quench leaves. U is the level at which a charge gains an electron less that at which it loses one. A carrier counts as spread if under about half of it lies in a sphere of 15 atoms' volume. So small a cell can't hold a shallow, hydrogen-like state. A state with no unpaired electron is spin-restricted. Each method has its own state of each charge, which is the lowest that it found, except that one with a spread carrier has to be 0.7 eV lower to count. Charges that weren't tried can be lower, as the film itself can trap further carriers. A bond is any contact within 0.45 Å of the covalent radii's sum that no third atom bridges at over 80°. An atom's spin or share is that in its Voronoi cell.", "charges_tried": ["+2", "+1", "0"], "site": "1 of 6", "the_host_cells_atoms_by_number_of_bonds_in_r2scan": {"As": {"3": 29, "4": 1}, "Ge": {"2": 1, "3": 2, "4": 17}, "Se": {"1": 1, "2": 47, "3": 2}}, "structure_before_relaxing_made_from_the_r2scan_host": {"lattice_angstrom": [[14.226, -0.249, -0.208], [-0.249, 13.793, 0.114], [-0.209, 0.113, 14.45]], "positions_angstrom": {"As1": [5.47, 13.07, 6.94], "As2": [0.61, 6.91, 1.9], "As3": [11.36, 1.96, 4.54], "As4": [5.26, 7.8, 11.48], "As5": [0.46, 9.34, 1.55], "As6": [2.86, 9.8, 1.78], "As7": [9.69, 13.2, 0.65], "As8": [3.36, 3.36, 6.84], "As9": [1.08, 8.92, 10.08], "As10": [11.56, 5.59, 12.02], "As11": [2.63, 12.19, 4.41], "As12": [4.16, 2.52, 3.32], "As13": [1.13, 5.14, 9.54], "As14": [1.08, 3.56, 5.92], "As15": [14.14, -0.03, 5.96], "As16": [3.01, 3.58, 9.26], "As17": [0.16, 9.43, 13.52], "As18": [5.28, 3.86, 1.54], "As19": [5.11, 12.49, 4.58], "As20": [0.62, 11.91, 13.55], "As21": [3.57, 9.19, 12.64], "As22": [2.29, 5.15, 4.35], "As23": [1.79, 1.39, 9.19], "As24": [10.52, 10.62, 7.63], "As25": [3.42, 12.11, 8.02], "As26": [11.05, 11.75, 13.85], "As27": [1.55, 7.86, 12.22], "As28": [8.53, 7.75, 6.59], "As29": [3.96, 8.02, 0.4], "As30": [2.45, 10.6, 6.32], "Ge31": [8.56, 8.1, 2.71], "Ge32": [6.78, 8.03, 13.44], "Ge33": [9.01, 3.06, 10.95], "Ge34": [6.05, 1.03, 3.9], "Ge35": [2.87, 1.97, 14.28], "Ge36": [6.27, 5.15, 4.76], "Ge37": [8.98, 2.3, 3.76], "Ge38": [9.39, 13.44, 10.03], "Ge39": [12.76, 12.9, 9.99], "Ge40": [12.74, 10.2, 6.59], "Ge41": [2.23, 0.72, 11.51], "Ge42": [8.93, 11.13, 12.74], "Ge43": [12.77, 12.53, 4.18], "Ge44": [6.87, 4.82, 12.3], "Ge45": [12.55, 1.73, 2.33], "Ge46": [10.15, 5.53, 4.68], "Ge47": [12.94, 8.11, 9.39], "Ge48": [5.74, 9.62, 7.62], "Ge49": [9.79, 11.52, 2.45], "Ge50": [13.03, 4.22, 0.51], "Se51": [8.71, 4.57, 3.03], "Se52": [3.52, 0.7, 1.88], "Se53": [11.17, 9.99, 1.29], "Se54": [3.2, 4.15, 0.32], "Se55": [7.73, 1.05, 2.15], "Se56": [6.96, 7.58, 4.73], "Se57": [10.83, 13.02, 8.07], "Se58": [9.13, 5.43, 6.84], "Se59": [7.46, 5.93, 14.28], "Se60": [13.74, 1.51, 9.54], "Se61": [11.34, 9.85, 9.78], "Se62": [13.76, 4.83, 12.83], "Se63": [0.94, 7.14, 4.3], "Se64": [6.03, 9.2, 0.74], "Se65": [-0.03, 12.14, 7.79], "Se66": [8.53, 1.59, 9.13], "Se67": [11.15, 0.08, 11.62], "Se68": [12.47, 6.33, 1.45], "Se69": [11.31, 2.57, 0.49], "Se70": [12.12, 4.26, 4.58], "Se71": [7.97, 10.43, 3.4], "Se72": [11.29, 3.2, 11.51], "Se73": [12.02, 5.95, 9.71], "Se74": [7.21, 11.45, 7.22], "Se75": [7.58, 1.79, 5.62], "Se76": [2.34, 7.18, 9.0], "Se77": [1.52, 12.14, 11.35], "Se78": [8.18, 11.48, 10.49], "Se79": [0.3, 3.31, 2.18], "Se80": [0.78, 1.55, 13.22], "Se81": [12.27, 8.77, 12.62], "Se82": [6.82, 7.66, 8.34], "Se83": [4.66, 5.48, 11.72], "Se84": [4.37, 9.27, 5.69], "Se85": [10.45, 12.67, 4.52], "Se86": [7.47, 12.41, 14.12], "Se87": [2.16, 0.45, 5.37], "Se88": [13.21, 13.34, 2.01], "Se89": [3.84, 5.68, 6.18], "Se90": [5.11, 5.93, 2.7], "Se91": [7.49, 2.58, 12.74], "Se92": [13.27, 7.97, 7.01], "Se93": [4.32, 1.13, 12.59], "Se94": [10.61, 7.76, 4.22], "Se95": [8.29, 5.26, 10.43], "Se96": [2.92, 11.7, 0.29], "Se97": [4.37, 10.42, 9.38], "Se98": [-0.15, 4.8, 7.56], "Se99": [13.26, 10.23, 4.28], "Se100": [8.9, 8.76, 12.79]}}, "gap_in_hse06_ev": 1.86, "gap_in_r2scan_ev": 1.36, "levels": [{"charges": "+2/+1", "above_valence_edge_in_hse06_ev": 0.72, "below_conduction_edge_in_hse06_ev": 1.14, "above_valence_edge_in_r2scan_ev": 0.31}, {"charges": "+1/0", "above_valence_edge_in_hse06_ev": 0.08, "below_conduction_edge_in_hse06_ev": 1.78, "above_valence_edge_in_r2scan_ev": -0.07}, {"charges": "+2/0", "above_valence_edge_in_hse06_ev": 0.4, "below_conduction_edge_in_hse06_ev": 1.46, "above_valence_edge_in_r2scan_ev": 0.12}], "vertical_levels": [{"from_charge": "+1", "to_charge": "0", "above_valence_edge_in_hse06_ev": 0.38, "below_conduction_edge_in_hse06_ev": 1.47}], "u_by_charge_in_hse06_ev": {"+1": -0.64}, "states_in_hse06": [{"charge": "+2", "unpaired_electrons": 0, "carriers": "paired, and not located", "lowest_of_the_charges_tried_at_fermi_levels": "below 0.40 eV", "correction_included_in_hse06_ev": 0.52, "new_bonds_between_anions": ["Se67–Se72 at 2.34 Å"], "other_minima": [{"uncorrected_energy_over_this_in_hse06_ev": 0.82, "unpaired_electrons": 0}], "unpaired_electrons_tried_in_either_method": [0], "starts": {"HSE06": 2, "r²SCAN": 11}, "largest_force_ev_per_angstrom": 0.023, "relaxed_positions_of_atoms_that_moved_over_0.15_angstrom": {"As4": [5.47, 7.7, 11.44], "As6": [2.96, 9.79, 1.67], "As9": [1.1, 8.98, 9.88], "As10": [11.98, 6.36, 12.45], "As17": [0.48, 9.25, 13.59], "As20": [0.59, 11.75, 13.56], "As21": [3.72, 9.11, 12.48], "As26": [11.06, 11.89, 14.01], "As27": [1.83, 7.68, 11.77], "As28": [8.51, 7.84, 6.47], "Ge33": [8.71, 2.81, 10.83], "Ge38": [9.28, 13.38, 9.93], "Ge39": [12.89, 12.85, 9.78], "Ge42": [8.99, 11.15, 12.89], "Se53": [11.23, 10.16, 1.34], "Se59": [7.64, 5.91, 14.27], "Se60": [13.78, 1.46, 9.29], "Se61": [11.52, 9.88, 9.77], "Se62": [13.92, 5.02, 12.93], "Se66": [8.04, 1.27, 9.15], "Se67": [10.98, 0.36, 11.57], "Se72": [11.06, 2.62, 11.0], "Se73": [12.0, 6.07, 10.04], "Se76": [2.48, 7.06, 9.3], "Se78": [8.4, 11.32, 10.57], "Se81": [12.49, 8.76, 12.61], "Se83": [4.76, 5.45, 11.85], "Se92": [13.16, 7.93, 6.91], "Se93": [4.26, 0.99, 12.59], "Se95": [8.27, 5.06, 10.36], "Se96": [2.98, 11.65, 0.15], "Se100": [9.03, 8.79, 13.02]}}, {"charge": "+1", "unpaired_electrons": 1, "carriers": "bound", "correction_included_in_hse06_ev": 0.13, "atoms_with_most_spin": [{"atom": "Ge39", "spin": 0.17, "bonds": "Se at 2.46, Se at 2.57, Se at 2.71, Se at 2.83 Å"}, {"atom": "Se67", "spin": 0.16, "bonds": "Ge at 2.33, Ge at 2.57 Å"}, {"atom": "Se65", "spin": 0.12, "bonds": "As at 2.42, Ge at 2.45, Ge at 2.83 Å"}], "unpaired_electrons_tried_in_either_method": [1], "starts": {"HSE06": 6, "r²SCAN": 7}, "largest_force_ev_per_angstrom": 0.043, "relaxed_positions_of_atoms_that_moved_over_0.15_angstrom": {"As20": [0.48, 11.91, 13.61], "As30": [2.52, 10.71, 6.41], "Ge39": [12.83, 12.95, 9.77], "Se54": [3.39, 4.03, 0.21], "Se61": [11.57, 9.96, 9.8], "Se67": [11.46, -0.09, 11.49], "Se77": [1.11, 12.21, 11.31], "Se83": [4.61, 5.57, 11.58], "Se91": [7.33, 2.59, 12.64], "Se93": [4.25, 0.84, 12.56], "Se96": [2.87, 11.72, 0.15]}}, {"charge": "0", "unpaired_electrons": 0, "lowest_of_the_charges_tried_at_fermi_levels": "above 0.40 eV", "unpaired_electrons_tried_in_either_method": [0], "starts": {"HSE06": 2, "r²SCAN": 3}, "largest_force_ev_per_angstrom": 0.032}], "converged_relaxations_on_16_vcpus": {"HSE06": {"count": 10, "median_seconds": 514, "longest_seconds": 1095}, "r²SCAN": {"count": 21, "median_seconds": 72, "longest_seconds": 203}}}